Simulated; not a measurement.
{"property": "capture of carriers at a defect's level", "host": "wurtzite AlN", "formula": "AlN", "space_group": "P6_3mc", "defect": "Be on a site of Al", "symbol": "Be_Al", "level": "(0/-1)", "series": ["Capture at the levels of Be_Al in wurtzite AlN", "Capture at the (0/-1) level of Be_Al in wurtzite AlN, alone and with a neighbouring defect", "Capture at the (0/-1) level of defects on a site of Al in wurtzite AlN", "Capture at the (0/-1) level of Be on a cation's site, in several hosts"], "method": "Every value is calculated by DFT, and not measured, in our plane-wave PAW DFT code. Each is under its method's name: the screened hybrid HSE06; DD-r²SCAN, which is r²SCAN with a share of 1/ε∞ = 0.236 of unscreened exact exchange; the middle-range hybrid HISS; or plain r²SCAN, whose gap is too narrow. The cell has 160 sites, on r²SCAN's lattice, with one mean-value k-point and smooth cutoffs centred on 480 eV (HSE06 and HISS) and 510 eV (DD-r²SCAN and r²SCAN). Each charge's start came from a search of many sites, shapes and spins in r²SCAN and HSE06, on an earlier build. HSE06 relaxed those starts. To find two states that a downhill path joins, one charge's structure is then given the other charge and relaxed. Each method relaxed both states at those spins, and followed each along the line through the minima, with closed shells kept unpolarised. Lower electronic states were searched for at both minima's structures, and not at the other points. The points take a looser SCF tolerance than the default, which moved a test's energy by under 0.2 meV. Where the carrier leaves its orbital on the defect, the difference of the two curves is extended as a straight line. Levels have Kumagai and Oba's correction (Phys. Rev. B 89, 195205), and count from that method's own band edges. The ions beyond the cell are added, as a second vibration that a point charge displaces, to the relaxation energies, Huang–Rhys factors, light, barriers and cross-sections. Cross-sections follow Alkauskas, Yan and Van de Walle (Phys. Rev. B 90, 075202), on each method's anharmonic curves. All take HSE06's electron–phonon coupling with the bands within 26 meV of the edge, uncorrected for the cell's charge, and a point charge's Sommerfeld factor at HSE06's harmonic mean mass. That analysis is by our own code. There is no spin–orbit coupling, dispersion term, vibrational entropy or narrowing of the gap by vibrations.", "lab_check": {"result": "This kind missed most of the marks that were set before it was compared with measurements. Only its levels passed. The figures are HSE06's, mostly for Si, Ge and GaN, and no gate oxide or silicon nitride was checked.", "levels": "Passed in HSE06 and DD-r²SCAN, and missed in the other two. 55 of 57 were found, and missed by 0.13 eV on average (10% of the gap), and by up to 0.67. DD-r²SCAN's missed by 0.13, HISS's by 0.18 and r²SCAN's by 0.28. Differences within a host missed by 0.14 eV, which is 90% of their mean size, though those over 0.2 eV had the right sign in 93% of pairs. The only three in oxides (Ga₂O₃ and ZnO) were all about 0.4 eV too shallow (34 to 71% of their depth). HSE06's gaps of GaN and AlN are 8% too narrow, and the other hybrids' 5 to 16% too wide. Oxides' gaps may be further off.", "relaxation_energies": "Missed. 20 were too large by 0.17 eV on average (53% of the measured mean), as an offset and not a factor, and the other hybrids' were larger still. In GaN about 0.07 eV of that comes from how the measured ones are defined. Changes within a host were good to 28%, and those over 0.1 eV had the right sign in 96% of pairs. Ten phonon energies were 37% too low, largely as they leave out the ions beyond the cell.", "light": "Missed. All 16 energies were too low, by 0.45 eV on average (17%; DD-r²SCAN's missed by 12% and HISS's by 11%) and by up to 1.3 in ZnO, though changes over 0.2 eV within a host all had the right sign. Ten widths in GaN were within 11% on average, but their order was unreliable.", "cross_sections": "Missed badly. 30 of 44 got a value. The 16 that release under three times their relaxation energy were off by a median factor of 10, and by up to 10⁵. The other 14 were off by a median factor of about 6,000, and by up to 10¹⁰ or more, nearly all too low, as were all 7 at attractive centres.", "barriers": "Missed. The cross-sections' own had a value for only 11, which missed by 0.02 eV on average, or as much as their size. Of the 16 classical barriers on the curves, 8 were under 0.1 eV, and the rest were 0.12 to 2.3 eV. So a high barrier or a small cross-section here doesn't show that the real capture is slow."}, "known_error": "A random sample, of 69 levels of 25 defects, was repeated in HSE06 in a cell about twice as large, at one k-point. In gaps over 2 eV the levels moved by 0.3% of the gap on average, the relaxation energies by 1.5% of their mean and the barriers by 5% of theirs. In narrower gaps those were 1.3%, 7% and 27%, the last mostly in a few cases. Cross-sections typically moved under twofold, but at worst by over 10⁵ (in Ge). By the later, fuller set of those repeats, about one in nine distances between the minima, and one in seven Huang–Rhys factors, moved by 10% or more. Searching 26 crossings in all coordinates changed their barriers by about 20% of their mean, and lowered 5 by over 0.1 eV. In a small cell, VASP's HSE06 repeated 172 sums of the two relaxation energies to 0.3% of their mean in the wider gaps, and to 0.5% in the narrower. In one more it ended in another electronic state, and was 55% higher. A barrier that rests on an extended curve is rough. Searching 61 defects again, with three times the random moves, found a lower state at 7 of their 183 stable charges (4%).", "definitions": "Q is the mass-weighted distance along the straight line from the higher charge's minimum (x = 0) to the lower's (x = 1). A charge's relaxation energy is its energy at the other's structure above its own minimum. Its phonon energy is from the cell's curvature along Q about that minimum, and its Huang–Rhys factor counts the phonons in its relaxation. A barrier on the curves is the least classical energy at which the two states meet, with the carrier at its band's edge. Tunnelling or a crossing off the line can make a real activation energy far lower, and a repulsive centre's field adds to it. Marcus's is (released − λ)²/4λ, for the mean relaxation energy λ, where the two are within twofold. A capture is inverted if it releases more than the final charge's relaxation energy. Light's energies are vertical ones, between the level and that band's edge. They're given where they lie in the gap and both charges keep the carrier on the defect, and don't show that it glows. A width is at half height, for a Gaussian. It takes one vibration along the line for all those in the cell, and so is narrower than they would give wherever soft and stiff ones both take part. A cross-section is for direct capture by many phonons alone, into one final structure, and is the coefficient over √(3kT/m), with the density-of-states mass. It leaves out capture through excited or hydrogen-like states, other vibrations, Auger capture and light, so a real one can be far larger. The carrier is taken to be in its band, though many oxides trap holes by themselves. A host's atom between the sites, with an empty site beside it, has sometimes just swung aside by about 1 Å, with its bonds whole. A small v is a vacancy.", "notes_with_values_in_HSE06_unless_they_name_another_method": ["Some of these results are doubtful; see the notes after them."], "band_gap_eV": {"HSE06": 5.59, "DD-r²SCAN": 6.65, "HISS": 6.62, "r²SCAN": 4.91}, "level_above_valence_band_eV": {"HSE06": 1.01, "DD-r²SCAN": 1.58, "HISS": 1.52, "r²SCAN": 0.52}, "distance_between_the_minima_u½Å": {"HSE06": 2.08, "DD-r²SCAN": 2.14, "HISS": 2.18, "r²SCAN": 1.93}, "longest_move_of_an_atom_Å": {"HSE06": 0.45, "DD-r²SCAN": 0.47, "HISS": 0.48, "r²SCAN": 0.42}, "part_of_each_relaxation_energy_from_ions_beyond_the_cell_eV": 0.2, "states": [{"charge": 0, "net_spin_μB": 1, "structure_in_HSE06": "One Be lies 0.42 Å from a 4-fold site of Al, with 3 N at 1.72 Å.", "relaxation_is_a_rough_one_from_an_extended_curve_in": "HSE06, DD-r²SCAN and r²SCAN", "relaxation_energy_eV": {"HSE06": 1.04, "DD-r²SCAN": 1.3, "HISS": 1.39, "r²SCAN": 0.82}, "phonon_energy_meV": {"HSE06": 46, "DD-r²SCAN": 49, "HISS": 50, "r²SCAN": 44}, "Huang_Rhys_factor": {"HSE06": 20.0, "DD-r²SCAN": 24.0, "HISS": 26.0, "r²SCAN": 16.0}}, {"charge": -1, "net_spin_μB": 0, "structure_in_HSE06": "One Be lies on a 4-fold site of Al, with 4 N at 1.83 to 1.84 Å.", "relaxation_energy_eV": {"HSE06": 1.29, "DD-r²SCAN": 1.35, "HISS": 1.39, "r²SCAN": 1.18}, "phonon_energy_meV": {"HSE06": 64, "DD-r²SCAN": 64, "HISS": 63, "r²SCAN": 65}, "Huang_Rhys_factor": {"HSE06": 19.0, "DD-r²SCAN": 20.0, "HISS": 21.0, "r²SCAN": 17.0}}], "electron_capture": {"reaction": "Be_Al(0) + e⁻ → Be_Al(-1)", "centre": "neutral", "energy_released_eV": {"HSE06": 4.59, "DD-r²SCAN": 5.07, "HISS": 5.09, "r²SCAN": 4.39}, "barrier_on_the_curves_eV": {"HSE06": "over 2.5", "DD-r²SCAN": "over 2.5", "HISS": "over 2.5", "r²SCAN": "over 2.5"}, "Marcus's_barrier_eV": {"HSE06": "over 2.5", "DD-r²SCAN": "over 2.5", "HISS": 2.47, "r²SCAN": "over 2.5"}, "emitted_light_eV": {"HSE06": 3.3, "DD-r²SCAN": 3.72, "HISS": 3.71, "r²SCAN": 3.21}, "its_width_at_0_K_eV": {"HSE06": 0.56, "DD-r²SCAN": 0.57, "HISS": 0.57, "r²SCAN": 0.56}, "absorbed_light_that_frees_the_carrier_eV": {"HISS": 6.49}, "doubts_on_the_cross_section": "In HSE06 the capture releases over three times its relaxation energy, where one vibration gives far too little, and other routes usually take over.", "direct_multiphonon_cross_section_at_300_K_cm²": {"HSE06": "under 1e-24", "DD-r²SCAN": "under 1e-24", "HISS": "under 1e-24", "r²SCAN": "under 1e-24"}, "in_HSE06": {"coupling_eV_per_u½Å": 0.009, "coupling_taken_at": "Be_Al(0)", "Sommerfeld_factor_at_300_K": 1.0}}, "hole_capture": {"reaction": "Be_Al(-1) + h⁺ → Be_Al(0)", "centre": "attractive", "energy_released_eV": {"HSE06": 1.01, "DD-r²SCAN": 1.58, "HISS": 1.52, "r²SCAN": 0.52}, "barrier_rests_on_an_extended_curve_in": "HSE06, DD-r²SCAN, HISS and r²SCAN", "barrier_on_the_curves_eV": {"HSE06": 0.0, "DD-r²SCAN": 0.03, "HISS": 0.0, "r²SCAN": 0.04}, "Marcus's_barrier_eV": {"HSE06": 0.01, "DD-r²SCAN": 0.01, "HISS": 0.0, "r²SCAN": 0.06}, "emitted_light_eV": {"HISS": 0.13}, "absorbed_light_that_frees_the_carrier_eV": {"HSE06": 2.3, "DD-r²SCAN": 2.93, "HISS": 2.91, "r²SCAN": 1.7}, "doubts_on_the_cross_section": "A value over 2.7e-14 cm² passes what s-wave scattering allows at 300 K, so it only shows that the capture is very fast.", "direct_multiphonon_cross_section_at_300_K_cm²": {"HSE06": 2.4e-12, "DD-r²SCAN": 1.3e-12, "HISS": 2.1e-12, "r²SCAN": 7.6e-13}, "its_range_among_the_hybrids_in_decades": 0.3, "in_HSE06": {"coupling_eV_per_u½Å": 0.11, "coupling_taken_at": "Be_Al(0)", "Sommerfeld_factor_at_300_K": 16.0, "coefficient_at_300_K_cm³_per_s": 2.3e-05, "cross_section_cm²": {"150 K": 5.1e-12, "450 K": 1.5e-12}, "its_activation_energy_near_300_K_eV": -0.03}}, "agreement_between_methods": {"the_level_lies": {"in the gap's lower half": "HSE06, DD-r²SCAN, HISS and r²SCAN"}, "the_lower_barrier_on_the_curves_is": {"the hole's": "HSE06, DD-r²SCAN, HISS and r²SCAN"}, "the_electron's_capture_is": {"inverted": "HSE06, DD-r²SCAN, HISS and r²SCAN"}, "the_hole's_capture_is": {"not inverted": "HSE06 and r²SCAN", "inverted": "DD-r²SCAN and HISS"}, "range_of_λ_among_the_hybrids_as_percent_of_its_mean": 17}, "atoms_in_HSE06": {"orbital_that_takes_the_carrier": "By Löwdin's projections at x = 0.5 and one k-point, which can make like atoms differ, it has 59% on N4 (mostly p), and 5% on the half of the atoms that is furthest from the defect.", "bonds_and_near_distances_that_change_most_Å_from_0_to_-1": ["N4–Be1 2.574 → 1.829", "N1–Be1 1.718 → 1.837", "N2–Be1 1.719 → 1.838", "N3–Be1 1.719 → 1.837", "Al2–N1 1.906 → 1.878", "N3–Al1 1.906 → 1.878"], "columns": "atom | place at x = 0, in Å from the defect's middle | move to x = 1, in Å | moments at x = 0 and 1, in μB | Bader charges likewise", "nearest_atoms": ["Be1 | 0.00 0.00 0.00 | 0.00 0.00 0.45 | 0.02 0.00 | 1.72 1.72", "N1 | 0.00 -1.71 -0.16 | 0.00 -0.03 0.02 | 0.02 0.00 | -2.48 -2.47", "N2 | 1.48 0.85 -0.16 | 0.02 0.01 0.02 | 0.02 0.00 | -2.48 -2.47", "N3 | -1.48 0.85 -0.16 | -0.02 0.01 0.02 | 0.02 0.00 | -2.48 -2.47", "N4 | 0.00 0.00 2.57 | 0.00 0.00 -0.29 | 0.66 0.00 | -1.81 -2.48", "Al1 | -1.55 0.89 -2.06 | 0.02 -0.01 0.05 | 0.00 0.00 | 2.48 2.48", "Al2 | 0.00 -1.79 -2.06 | 0.00 0.02 0.05 | 0.00 0.00 | 2.48 2.48", "Al3 | -1.60 0.93 2.92 | 0.08 -0.04 -0.05 | 0.03 0.00 | 2.48 2.48"]}, "curves_in_HSE06": {"columns": "x | Q in u½Å | the cell's energy in eV above its own minimum, of Be_Al(0) | of Be_Al(-1). Brackets mark a point that the curve leaves out, as one charge's electrons are changing their state there or before it, and a dash one that wasn't obtained.", "points": ["-1.47 | -3.06 | 2.604 | 5.419", "-1.08 | -2.25 | 1.400 | 3.920", "-0.71 | -1.48 | 0.605 | 2.750", "-0.37 | -0.76 | 0.157 | 1.847", "0.00 | 0.00 | 0.000 | 1.089", "0.25 | 0.52 | 0.066 | 0.676", "0.50 | 1.04 | 0.247 | 0.343", "0.75 | 1.56 | 0.498 | 0.102", "1.00 | 2.08 | (0.734) | 0.000", "1.31 | 2.72 | (1.029) | 0.271", "1.44 | 2.99 | – | 0.647", "1.59 | 3.32 | – | 1.476", "1.72 | 3.59 | – | 2.692"]}, "host_crystal": {"primitive_cell_Å": ["3.1071 0.0000 0.0000", "-1.5536 2.6908 0.0000", "0.0000 0.0000 4.9789"], "supercell_matrix": [[-4, 0, 0], [1, -2, 2], [2, 5, 0]], "nearest_image_Å": 12.4, "means_over_directions_in_r²SCAN": {"optical_permittivity": 4.24, "static_permittivity": 8.23, "mean_longitudinal_optical_phonon_meV": 113}, "masses_of_one_band_and_valley_in_HSE06": {"electron": {"density_of_states": 0.3, "harmonic_mean": 0.3}, "hole": {"density_of_states": 1.6, "harmonic_mean": 0.64}}}, "notes_on_the_results": {"notes_with_values_in_HSE06_unless_they_name_another_method": ["In HISS the carrier changes its orbital on the defect between the minima. The curves keep to one orbital, so barriers beyond that change are less sure."]}, "run_times": ["HSE06 relaxation and search for lower electronic states in our DFT code, 3 runs (160 atoms): 14 to 17 s each on one H100.", "HSE06 in our DFT code: both charges' relaxations, the points of both curves, and the searches for lower electronic states (160 atoms): 128 s on one H100.", "HSE06 relaxation of the perfect supercell, and band edges in the primitive cell, in our DFT code (160 atoms): 16 s on one H200.", "HSE06 electron–phonon couplings with the band edges in our DFT code (160 atoms): 84 s on one H100.", "DD-r²SCAN in our DFT code: both charges' relaxations, the points of both curves, and the searches for lower electronic states (160 atoms): 127 s on one H100.", "DD-r²SCAN relaxation of the perfect supercell, and band edges in the primitive cell, in our DFT code (160 atoms): 17 s on one H200.", "HISS in our DFT code: both charges' relaxations, the points of both curves, and the searches for lower electronic states (160 atoms): 140 s on one H100.", "HISS relaxation of the perfect supercell, and band edges in the primitive cell, in our DFT code (160 atoms): 34 s on one H200.", "r²SCAN in our DFT code: both charges' relaxations, the points of both curves, and the searches for lower electronic states (160 atoms): 395 s on 32 vCPUs (AMD EPYC 9755).", "r²SCAN relaxation of the perfect supercell, and band edges in the primitive cell, in our DFT code (160 atoms): 12 s on one H200."]}